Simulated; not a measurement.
{"formula": "MoMnFe4", "space_group": "F-43m", "property": "Bader charges", "method": {"name": "r²SCAN, with Bader's analysis of the density", "program": "our DFT code", "known_error": "In our tests on over 100 crystals, our DFT code's and VASP's mean charges of an element differed by 0.01 e in the median, and by about 0.3 e at most, in perchlorates, where our DFT code's match a calculation with all the electrons."}, "notes": ["A Bader charge is not an oxidation state: in a salt it's usually smaller, and in an alloy it also counts how the atoms share the space.", "Our own script averages the atoms' charges, and gives any maximum of the density on a bond between two like atoms of a non-metal or metalloid to those atoms.", "Electrons between the atoms, as in an electride, count as an atom's unless the density has a maximum there.", "The remaining notes are on the crystal's structure and ground state.", "r²SCAN puts the magnetic metals Cr, Fe and Co too low in energy beside many of their compounds, so one that has been made can seem unstable, most of all where that element is among its competing phases.", "r²SCAN can give a metal moments that are too large, or that the real one lacks, and can choose the wrong order."], "structure": {"cell": {"a": 6.744}, "sites": [["Mo", "4a", 0, 0, 0], ["Mn", "4c", 0.25, 0.25, 0.25], ["Fe", "16e", 0.6247, 0.6247, 0.6247]], "relaxed_in": "r²SCAN", "starting_structure": "a calculated one from the Alexandria database"}, "values": {"mean_charges_e": {"Mo": 0.35, "Mn": 0.48, "Fe": -0.21}, "mean_basin_volumes_Å3": {"Mo": 16.2, "Mn": 12.1, "Fe": 12.1}}, "ground_state": {"method": "r²SCAN", "program": "our DFT code", "energy_above_hull_meV_per_atom": 83, "magnetic_order": "ferrimagnetic"}, "run_times": {"this_property": ["Our DFT code, r²SCAN single point with Bader charges (6 atoms, 11×11×11 k-mesh, spin-polarised): 48 s on 4 vCPUs (AMD EPYC)."]}}